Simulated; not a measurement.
{"material": "amorphous SiO₂/largely crystalline HfO₂ with an oxide layer of 50% La and 50% Zr", "family": "dipole layers between amorphous silica and largely crystalline hafnia", "design": {"dopant": "Zr", "codopant": "La", "share": 50}, "added_cations_1e14_per_cm2": {"La": 3.63, "Zr": 3.63}, "method": "Learned potentials made this structure. NEP89 quenched the two films, and PET-MAD relaxed them, and then, with every mass set to 25 u, melted the middle of the stack at 5000 K, held it at 3200 K for 4.5 ps, cooled it to 1400 K in 9 ps and then to 100 K, and relaxed it. r²SCAN at 500 eV (PAW, Γ point, dipole correction) then relaxed it for up to 12 steps, towards 0.12 eV/Å. Atoms tagged 0 stayed where the potentials put them, and those tagged 2 moved as one body. The undoped stacks' and crystalline oxides' values were calculated beforehand in the DFT code, with the same PAW files. A threshold shift is the vacuum step of a blank, which is the same stack with a layer of HfO₂, less this stack's.", "check_against_measurements": "This method missed its check: for six elements, differences between mean shifts were 0.32 V off, where 0.25 was allowed and predicting no change gives 0.44. That supports a large change's direction, and not its size. The other quantities are unchecked. No measured shift was compared for Zr.", "limits": "There is no silicon channel, gate metal or fixed charge, and the layer was put at the interface by hand. The potentials have no explicit long-range electrostatics. PET-MAD's energies favour large dipoles more than r²SCAN's do, so it probably exaggerates differences between layers. The slab's free faces can set its gap. The melt's height is fixed by an assumed volume for each oxide, which the added thickness mostly repeats.", "note": "This is one small glass. Its step scatters from glass to glass by 0.6 to 1.2 V, depending on the layer, so only the mean of many is a prediction. A state's shares are as the DFT code divides it among the atoms, and another division would give other shares.", "zero_of_the_shifts": "The blank only adds HfO₂ to HfO₂, which should shift nothing, yet its vacuum step lies 0.26 ± 0.05 V from that of the stack with no layer, for an unknown cause. So the zero of these shifts is unsure by about that much, and those from the blank were mostly more negative than the measured ones.", "threshold_shift_of_all_cells_V": {"mean": -0.437, "standard_error": 0.067, "cells": 128, "mean_from_the_stack_with_no_layer": -0.173}, "r2SCAN": {"vacuum_step_hafnia_less_silica_eV": -1.649, "slab_gap_eV": 3.972, "highest_filled_state_shares": {"O": 0.95, "Si": 0.01, "Hf": 0.02, "La": 0.01, "Zr": 0.02}, "lowest_empty_state_shares": {"O": 0.38, "Si": 0.0, "Hf": 0.21, "La": 0.02, "Zr": 0.39}, "threshold_shift_V": -0.011, "largest_force_left_eV_per_angstrom": 0.52, "dopants": {"La": {"effective_coordination_number": 5.17, "oxygen_bond_angstrom": 2.419, "share_of_its_oxygens_on_Si": 0.53, "share_of_its_oxygens_on_Hf": 0.42}, "Zr": {"effective_coordination_number": 5.25, "oxygen_bond_angstrom": 2.075, "share_of_its_oxygens_on_Si": 0.32, "share_of_its_oxygens_on_Hf": 0.58}}, "Si_O_Si_bridges": 42, "oxygens_on_one_Si": 12, "O_O_bonds": 0}, "structure_from_the_learned_potentials": {"cell_angstrom": [10.5, 10.5, 29.0], "elements": "O O O O O O Si O O O O Si O Si O O O O O O Si Si O O O Si O O Si Si O O Si O O O Si Si O O O Si O Si O Si O O O O O Si Si Si O O Si Si O Si O Si O Si O O O Si O O O Si O Hf Hf O O Hf O Hf Hf O O Hf O O Hf O O O O O Hf Hf Hf O O O O O O Hf O Hf O O O Hf O Hf O Hf Hf Hf O O Hf O O O O O O Hf O O O O O O O O Hf O O O Hf Hf O O Hf Hf O O O La O O O O O O Zr O Zr O O Zr La O O O La O Zr La", "tags": "0111001010010010101010111001010000101100101101000110011100100100110111011222112211222222211111112221222212221112211111212111122211211221212221111111111111111111111111", "positions_angstrom": [[5.513, 0.102, 5.383], [10.001, 0.793, 9.874], [10.042, 6.004, 12.052], [6.056, 7.402, 10.49], [1.048, 9.253, 6.146], [4.401, 6.578, 8.271], [4.348, 3.384, 9.514], [0.268, 1.223, 5.342], [7.103, 6.501, 12.821], [9.171, 1.807, 7.328], [7.974, 6.078, 5.213], [5.931, 1.318, 11.064], [6.774, 4.021, 6.192], [9.333, 6.546, 7.955], [0.111, 0.838, 12.482], [2.059, 8.61, 8.46], [5.947, 7.775, 16.163], [5.366, 3.629, 8.273], [9.554, 6.465, 9.557], [2.837, 3.448, 8.833], [4.999, 7.759, 9.281], [8.251, 4.642, 5.992], [4.477, 4.506, 10.677], [7.967, 8.827, 11.801], [3.008, 3.569, 12.834], [6.03, 10.327, 8.397], [4.247, 4.987, 6.229], [6.416, 0.243, 9.905], [10.263, 1.562, 8.48], [2.204, 8.686, 10.052], [8.074, 7.434, 7.4], [4.642, 2.486, 5.974], [9.298, 1.867, 5.708], [9.106, 3.44, 5.27], [1.471, 2.301, 10.867], [2.879, 0.58, 5.882], [5.661, 10.065, 13.687], [0.27, 6.251, 10.622], [4.71, 0.629, 7.856], [7.489, 8.835, 5.287], [5.406, 0.466, 12.375], [4.408, 0.924, 6.266], [1.226, 7.548, 10.684], [2.734, 6.708, 13.647], [7.22, 0.104, 7.343], [4.037, 4.66, 12.249], [5.75, 8.758, 8.16], [9.016, 5.047, 7.381], [2.831, 7.26, 6.326], [3.849, 6.486, 14.774], [1.742, 10.102, 10.702], [1.318, 0.357, 6.262], [1.547, 7.996, 7.052], [1.461, 3.472, 9.704], [3.334, 6.139, 12.252], [1.176, 4.931, 10.341], [7.268, 7.373, 5.967], [4.265, 6.544, 6.649], [5.327, 4.677, 13.222], [5.257, 3.793, 6.661], [1.049, 0.831, 7.799], [6.746, 7.816, 11.929], [5.643, 7.14, 6.007], [7.098, 10.354, 5.731], [4.643, 2.01, 10.324], [3.806, 8.445, 10.183], [0.276, 7.023, 7.335], [0.708, 0.833, 11.0], [5.726, 8.493, 13.153], [0.199, 3.1, 8.798], [8.124, 0.929, 5.07], [10.282, 6.104, 13.687], [9.073, 2.112, 15.767], [0.448, 1.865, 23.5], [0.449, 7.12, 23.498], [5.701, 3.018, 23.921], [2.204, 7.151, 19.972], [3.935, 0.765, 19.84], [9.202, 8.27, 23.923], [9.2, 9.705, 22.394], [9.398, 8.773, 18.478], [9.151, 10.288, 19.987], [2.194, 8.268, 23.924], [7.448, 7.121, 23.503], [7.448, 0.616, 21.913], [3.948, 0.616, 21.911], [2.199, 4.454, 22.401], [5.699, 8.269, 23.93], [9.199, 5.827, 23.872], [5.722, 4.64, 20.254], [7.607, 2.113, 18.31], [0.97, 2.997, 16.002], [2.309, 9.588, 14.891], [2.107, 3.501, 18.603], [7.594, 6.136, 19.785], [5.762, 7.132, 19.79], [7.452, 3.342, 22.107], [3.949, 5.867, 21.916], [0.452, 5.859, 21.918], [1.38, 5.803, 13.968], [0.45, 3.333, 22.109], [3.948, 7.118, 23.502], [5.696, 0.578, 23.868], [2.198, 9.703, 22.393], [9.681, 4.663, 14.213], [0.449, 8.583, 22.1], [2.202, 5.826, 23.873], [5.7, 4.458, 22.397], [9.732, 7.458, 14.293], [2.249, 8.52, 18.414], [7.279, 4.866, 18.179], [5.698, 9.706, 22.399], [9.202, 4.456, 22.4], [7.162, 0.695, 19.713], [9.279, 7.382, 20.091], [9.211, 4.836, 20.277], [0.656, 0.776, 19.834], [0.405, 7.534, 18.177], [2.197, 3.015, 23.929], [7.019, 10.498, 14.529], [3.949, 3.341, 22.112], [3.896, 9.95, 18.195], [2.168, 4.643, 20.254], [3.986, 6.05, 19.756], [5.788, 2.179, 16.352], [9.198, 0.575, 23.867], [3.95, 8.589, 22.114], [0.448, 0.609, 21.915], [5.658, 9.934, 20.254], [0.773, 10.124, 18.173], [7.448, 5.868, 21.919], [2.265, 8.509, 16.394], [5.795, 3.504, 18.548], [9.199, 3.017, 23.926], [5.697, 5.827, 23.871], [2.236, 9.917, 20.234], [7.449, 1.872, 23.496], [0.396, 6.073, 19.787], [7.448, 8.59, 22.112], [2.197, 0.573, 23.865], [3.948, 1.868, 23.497], [0.335, 1.119, 16.572], [2.256, 1.996, 20.083], [0.634, 4.845, 18.159], [3.906, 7.342, 18.155], [7.502, 4.133, 13.006], [6.366, 10.373, 17.78], [2.242, 8.237, 13.439], [4.401, 10.221, 14.744], [0.474, 10.394, 14.931], [2.461, 0.887, 16.083], [3.961, 4.563, 18.32], [5.878, 6.456, 14.666], [0.334, 2.168, 18.425], [5.695, 8.345, 18.032], [7.013, 2.37, 11.59], [7.118, 5.027, 15.227], [4.344, 0.826, 16.683], [9.228, 9.577, 13.51], [5.644, 1.999, 19.978], [7.691, 7.781, 18.244], [3.838, 2.099, 18.172], [1.108, 3.082, 13.746], [9.02, 10.237, 16.995], [7.523, 1.017, 16.412], [9.207, 4.311, 16.697]]}, "structure_after_r2SCAN": {"cell_angstrom": [10.5, 10.5, 29.0], "elements": "O O O O O O Si O O O O Si O Si O O O O O O Si Si O O O Si O O Si Si O O Si O O O Si Si O O O Si O Si O Si O O O O O Si Si Si O O Si Si O Si O Si O Si O O O Si O O O Si O Hf Hf O O Hf O Hf Hf O O Hf O O Hf O O O O O Hf Hf Hf O O O O O O Hf O Hf O O O Hf O Hf O Hf Hf Hf O O Hf O O O O O O Hf O O O O O O O O Hf O O O Hf Hf O O Hf Hf O O O La O O O O O O Zr O Zr O O Zr La O O O La O Zr La", "tags": "0111001010010010101010111001010000101100101101000110011100100100110111011222112211222222211111112221222212221112211111212111122211211221212221111111111111111111111111", "positions_angstrom": [[5.513, 0.102, 5.383], [10.056, 0.82, 9.908], [10.074, 5.95, 11.987], [6.074, 7.298, 10.399], [1.048, 9.253, 6.146], [4.401, 6.578, 8.271], [4.344, 3.386, 9.486], [0.268, 1.223, 5.342], [7.213, 6.538, 12.72], [9.171, 1.807, 7.328], [7.974, 6.078, 5.213], [5.884, 1.311, 11.025], [6.774, 4.021, 6.192], [9.333, 6.546, 7.955], [0.363, 0.736, 12.506], [2.059, 8.61, 8.46], [5.877, 7.916, 15.885], [5.366, 3.629, 8.273], [9.538, 6.5, 9.551], [2.837, 3.448, 8.833], [5.006, 7.743, 9.254], [8.251, 4.642, 5.992], [4.543, 4.544, 10.585], [7.92, 8.857, 11.602], [3.121, 3.586, 12.726], [6.03, 10.327, 8.397], [4.247, 4.987, 6.229], [6.435, 0.274, 9.878], [10.263, 1.562, 8.48], [2.247, 8.705, 10.041], [8.074, 7.434, 7.4], [4.642, 2.486, 5.974], [9.298, 1.867, 5.708], [9.106, 3.44, 5.27], [1.461, 2.389, 10.876], [2.879, 0.58, 5.882], [5.536, 9.987, 13.501], [0.284, 6.295, 10.577], [4.71, 0.629, 7.856], [7.489, 8.835, 5.287], [5.254, 0.401, 12.218], [4.408, 0.924, 6.266], [1.201, 7.619, 10.668], [2.754, 6.753, 13.49], [7.22, 0.104, 7.343], [4.107, 4.714, 12.136], [5.75, 8.758, 8.16], [9.016, 5.047, 7.381], [2.831, 7.26, 6.326], [3.857, 6.522, 14.62], [1.878, 10.177, 10.615], [1.318, 0.357, 6.262], [1.547, 7.996, 7.052], [1.452, 3.518, 9.668], [3.343, 6.149, 12.106], [1.211, 5.016, 10.209], [7.268, 7.373, 5.967], [4.265, 6.544, 6.649], [5.39, 4.774, 13.099], [5.257, 3.793, 6.661], [1.049, 0.831, 7.799], [6.764, 7.788, 11.788], [5.643, 7.14, 6.007], [7.098, 10.354, 5.731], [4.611, 2.021, 10.297], [3.841, 8.44, 10.173], [0.276, 7.023, 7.335], [0.823, 0.86, 10.977], [5.684, 8.426, 12.971], [0.19, 3.105, 8.783], [8.124, 0.929, 5.07], [10.318, 6.11, 13.618], [8.962, 2.196, 15.362], [0.19, 2.092, 23.072], [0.19, 7.347, 23.07], [5.443, 3.246, 23.493], [1.977, 7.412, 19.607], [3.672, 0.997, 19.384], [8.944, 8.497, 23.494], [8.941, 9.932, 21.966], [9.142, 8.971, 18.156], [8.891, 10.487, 19.627], [1.935, 8.495, 23.496], [7.19, 7.349, 23.075], [7.19, 0.843, 21.485], [3.689, 0.843, 21.483], [1.94, 4.681, 21.973], [5.441, 8.496, 23.502], [8.941, 6.055, 23.443], [5.398, 4.839, 19.846], [7.292, 2.423, 17.82], [1.04, 3.153, 16.154], [2.08, 9.721, 14.459], [1.83, 3.72, 18.039], [7.35, 6.396, 19.402], [5.499, 7.344, 19.419], [7.194, 3.569, 21.678], [3.69, 6.094, 21.488], [0.193, 6.086, 21.49], [1.428, 5.835, 13.87], [0.192, 3.56, 21.681], [3.69, 7.345, 23.074], [5.437, 0.805, 23.44], [1.939, 9.93, 21.965], [9.727, 4.693, 14.181], [0.19, 8.81, 21.672], [1.943, 6.053, 23.444], [5.442, 4.686, 21.969], [9.773, 7.501, 14.138], [2.045, 8.766, 18.041], [6.947, 5.13, 17.834], [5.44, 9.934, 21.971], [8.944, 4.684, 21.972], [6.906, 0.937, 19.255], [9.065, 7.602, 19.751], [8.951, 5.041, 19.819], [0.371, 1.056, 19.442], [0.203, 7.828, 17.814], [1.938, 3.242, 23.501], [6.915, 10.454, 14.278], [3.691, 3.568, 21.684], [3.693, 10.202, 17.742], [1.906, 4.891, 19.82], [3.699, 6.248, 19.344], [5.55, 2.214, 15.706], [8.939, 0.802, 23.438], [3.691, 8.817, 21.685], [0.19, 0.836, 21.487], [5.412, 10.172, 19.827], [0.654, 10.435, 17.783], [7.189, 6.095, 21.49], [2.185, 8.772, 16.032], [5.498, 3.756, 18.174], [8.941, 3.244, 23.498], [5.438, 6.054, 23.443], [2.019, 10.161, 19.827], [7.191, 2.099, 23.068], [0.197, 6.318, 19.396], [7.189, 8.817, 21.684], [1.939, 0.8, 23.437], [3.689, 2.095, 23.069], [0.084, 1.238, 16.279], [1.984, 2.242, 19.532], [0.378, 5.144, 17.761], [3.673, 7.561, 17.778], [7.578, 4.152, 12.898], [6.215, 10.584, 17.435], [2.256, 8.255, 13.158], [4.269, 10.143, 14.517], [0.193, 10.266, 14.913], [2.253, 1.242, 15.16], [3.676, 4.782, 17.87], [5.879, 6.5, 14.476], [-0.26, 2.377, 18.128], [5.454, 8.574, 17.689], [6.984, 2.312, 11.612], [7.109, 5.062, 15.085], [4.035, 1.064, 16.149], [9.125, 9.576, 13.35], [5.379, 2.217, 19.544], [7.462, 7.99, 17.931], [3.608, 2.312, 17.67], [1.302, 3.136, 13.766], [8.791, 10.488, 16.782], [7.303, 1.17, 16.008], [8.931, 4.305, 16.687]]}, "run_times": ["melt and quench of 2 cells with the learned potential PET-MAD, 64 runs (166 atoms): 2,901 to 5,282 s each on 4 vCPUs (AMD EPYC, Intel Xeon).", "r²SCAN relaxation, 128 runs (166 atoms): 140 to 1,942 s each on 16 vCPUs (AMD EPYC, Intel Xeon).", "HSE06 single point, 4 runs (166 atoms): 425 to 568 s each on 16 vCPUs (AMD EPYC)."]}